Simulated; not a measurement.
{"formula": "Ba2Pt4CuSn3", "space_group": "P-4m2", "property": "relaxed structure and formation energy", "method": {"name": "r²SCAN", "program": "our DFT code", "known_error": "On alloys and other crystals with few anions or none in our tests, it missed measured formation enthalpies by 0.05 eV per atom and volumes by 1.5% on average. Its competing phases and elements may have used any of our builds. Put on one zero, their energies agreed within 0.13 meV per atom in nine of ten, but about one magnetic run in fifty ended in another state."}, "notes": ["A learned potential took the relaxation's first steps, and DFT finished it. No distortion of lower symmetry was looked for, except any that an order of spins or orbitals brings, so the crystal may be unstable against one.", "The values with spin–orbit coupling rest on a further run, with no atom moved. All the others leave it out. In our tests on six compounds, our DFT code and VASP differed by 0.01 eV per atom on average in the coupling's effect on the formation energy.", "The hull is built from a list of measured and predicted phases of these elements, in the same method. Most of those were relaxed by a learned potential and then loosely by DFT, which in a few left the potential's cell as it was.", "In our tests the cohesive energies of 22 transition metals missed by 0.4 eV per atom on average, and a compound carries its elements' errors in proportion.", "The states at the Fermi level are averaged over about 0.1 eV.", "A label such as Pt1 counts that element's sites, in the structure's order.", "The formation energy is relative to bcc Ba, fcc Pt, fcc Cu and grey Sn.", "Our list of phases has no other structure of this formula, so none was compared.", "r²SCAN puts grey tin, the reference for Sn, about 0.1 eV per atom too far below white tin, the metal (against the real difference in Mehl et al., arXiv:2010.07168). So a metal's formation energy can be about 0.1 eV too high for each Sn atom, as our fit to measured intermetallics also finds, with a wide scatter. That changes its energy above the hull only where elemental Sn is a competing phase."], "values": {"formation_energy_eV_per_atom": -0.726, "energy_above_hull_meV_per_atom": 63, "cohesive_energy_eV_per_atom": 4.77, "band_gap_eV": 0.0, "states_at_fermi_level_per_eV_per_atom": 0.5, "unenhanced_sommerfeld_coefficient_mJ_per_K2_per_mol_of_atoms": 1.19, "density_g_per_cm3": 10.51, "volume_Å3_per_atom": 23.31, "magnetic_order": "none", "formation_energy_with_spin_orbit_eV_per_atom": -0.694, "band_gap_with_spin_orbit_eV": 0.0, "states_at_fermi_level_with_spin_orbit_per_eV_per_atom": 0.52, "dimensions_of_bonding": 3, "is_polar": false, "nearest_neighbours_Å": {"Pt–Cu": 2.68, "Pt–Sn": 2.68, "Ba–Cu": 3.51}, "neighbours": {"Ba": "2 Cu at 3.51 Å, 6 Sn (2 at 3.51 and 4 at 3.59 Å) and 8 Pt (4 at 3.54 and 4 at 3.60 Å) [1 more Sn at 4.08 Å]", "Pt1 and Pt2": "4 Sn at 2.69 Å, 4 Pt at 3.29 Å and 4 Ba at 3.60 Å", "Pt3": "2 Cu at 2.68 Å, 3 Sn (2 at 2.68 and 1 at 2.71 Å) and 4 Ba at 3.54 Å", "Cu": "4 Pt at 2.68 Å, 4 Sn at 3.29 Å and 4 Ba at 3.51 Å", "Sn1": "4 Pt at 2.68 Å, 4 Cu at 3.29 Å and 4 Ba at 3.51 Å", "Sn2": "5 Pt (4 at 2.69 and 1 at 2.71 Å) and 4 Ba at 3.59 Å [1 more Ba at 4.08 Å]"}, "lowest_mixture_of_other_formulas": [{"formula": "BaPt2Sn2", "space_group": "P2_1/m", "share_of_atoms": 0.658, "formation_energy_eV_per_atom": -0.869, "structure_is_from": "OQMD"}, {"formula": "BaPt3Cu2", "space_group": "P6/mmm", "share_of_atoms": 0.19, "formation_energy_eV_per_atom": -0.564, "structure_is_from": "Alexandria"}, {"formula": "BaPtSn", "space_group": "P2_13", "share_of_atoms": 0.111, "formation_energy_eV_per_atom": -0.963, "structure_is_by_analogy": true}, {"formula": "PtCu7", "space_group": "Fm-3m", "share_of_atoms": 0.042, "formation_energy_eV_per_atom": -0.088, "structure_is_from": "Alexandria"}], "energy_above_that_mixture_meV_per_atom": 63}, "structure": {"cell": {"a": 4.66, "c": 10.733}, "sites": [["Ba", "2g", 0, 0.5, 0.256], ["Pt", "1a", 0, 0, 0], ["Pt", "1b", 0.5, 0.5, 0], ["Pt", "2g", 0, 0.5, 0.6227], ["Cu", "1c", 0.5, 0.5, 0.5], ["Sn", "1d", 0, 0, 0.5], ["Sn", "2g", 0, 0.5, 0.8756]], "relaxed_in": "r²SCAN", "before_relaxation": {"source": "a calculated one from the Alexandria database", "space_group": "P-4m2", "cell": {"a": 4.74, "c": 10.698}, "sites": [["Ba", "2g", 0, 0.5, 0.255], ["Pt", "1a", 0, 0, 0], ["Pt", "1b", 0.5, 0.5, 0], ["Pt", "2g", 0, 0.5, 0.6224], ["Cu", "1c", 0.5, 0.5, 0.5], ["Sn", "1d", 0, 0, 0.5], ["Sn", "2g", 0, 0.5, 0.8776]]}}, "notes_on_the_results": {"notes": ["No lower state came from starting with parallel or opposed spins."]}, "run_times": {"relaxation_and_ground_state": ["The learned potential PET-MAD, first guess at the structure, which DFT may not use (10 atoms): 9 s on 4 vCPUs (Intel Xeon).", "Our DFT code, r²SCAN single point, 10 runs (10 atoms): from 14 s (144 k-points, light settings) to 33 s (144 k-points, spin-polarised, light settings) on 4 vCPUs (AMD EPYC), summing to 4.2 min.", "Our DFT code, r²SCAN single point, 2 runs (20 atoms, 72 k-points, spin-polarised, light settings): 24 to 38 s each on 16 vCPUs (AMD EPYC).", "Our DFT code, r²SCAN relaxation (10 atoms, 192 k-points, 6 steps): 16 s on 16 vCPUs (AMD EPYC).", "Our DFT code, r²SCAN single point with band energies (10 atoms, 196 k-points, bands at 111 k-points): 18 s on 16 vCPUs (AMD EPYC).", "Our DFT code, r²SCAN single point with density of states (10 atoms, 147 k-points, 1,176-point k-mesh for the density of states): 20 s on 16 vCPUs (AMD EPYC).", "Our DFT code, r²SCAN+SOC single point with density of states (10 atoms, 147 k-points, 1,176-point k-mesh for the density of states): 56 s on 16 vCPUs (AMD EPYC).", "Together these used 63 vCPU-minutes."]}}